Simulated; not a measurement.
{"formula": "Ca2Sc3Pt4", "space_group": "P2_1/c", "property": "orbital make-up of the electronic states", "method": {"name": "r²SCAN, with Löwdin's projections of the states", "program": "our DFT code", "known_error": "In our tests on 61 crystals, our DFT code and VASP agreed within 0.05 eV on a centre and 1 point on a share nine times in ten, but another choice of orbitals often changes a share by 10 to 60% of itself, and typically moves a centre by 0.1 eV, or by 0.3 for an early metal's d and 0.7 for a metal's p."}, "notes": ["Our DFT code projects the states on free atoms' orbitals, made orthogonal by Löwdin's method, and our own script averages over energy, so counts and shares are approximate.", "A shell's centre is the mean energy of the middle 80% of its filled states, over all its element's atoms, and its marks are the means around their 10% and 90% points. Its count includes its share of the bonds, so a formally empty shell has one too.", "Energies are from the Fermi level, and states are counted down to −12 eV, or −17 for Sc 3d. A shell may have gaps between its marks, so its centre is a mean and needn't be a level. Weight in a distant band can pull a mark far out, and the centre too.", "Densities of states are of both spins, and are converged to about 5%, except beside narrow peaks and in dips. Those at the Fermi level are averaged over about 0.1 eV, so beside a steep edge they take in its tail.", "The rest of the states lies in shells that aren't named, such as most elements' outer s, or in no orbital, as between the atoms. Most metals' empty p shells aren't projected on, so their neighbours' counts and shares take in part of that weight.", "The empty d shell of Ca is projected on for the shares, and not for the counts.", "The d shells of Ca and Sc are wide enough to take in part of the neighbours' states, so their weight in the filled states and at the Fermi level can be too high.", "These states are calculated without spin–orbit coupling, which would split Pt 5d."], "structure": {"cell": {"a": 7.388, "b": 7.375, "c": 7.354, "beta": 110.92}, "sites": [["Ca", "4e", 0.3098, 0.1722, 0.4354], ["Sc", "2a", 0, 0, 0], ["Sc", "4e", 0.2515, 0.6648, 0.2507], ["Pt", "4e", 0.0069, 0.6363, 0.8693], ["Pt", "4e", 0.4052, 0.5473, 0.6313]], "relaxed_in": "r²SCAN", "starting_structure": "a calculated one from the Alexandria database"}, "values": {"filled_shells": {"Sc 3d": {"electrons_per_atom": 1.8, "centre_eV": -2.65, "lower_mark_eV": -4.6, "upper_mark_eV": -0.3}, "Pt 5d": {"electrons_per_atom": 9.2, "centre_eV": -3.52, "lower_mark_eV": -4.5, "upper_mark_eV": -2.5}}, "states_at_the_fermi_level_per_eV_per_atom": 0.54, "mean_states_per_eV_per_atom_in_ranges_from_the_fermi_level": {"−1.5 to 0 eV": 0.37, "−0.3 to 0 eV": 0.46, "0 to 0.3 eV": 0.65, "0 to 1.5 eV": 0.87}, "shares_at_the_fermi_level_percent": {"Sc 3d": 46, "Ca 3d": 10, "Pt 5d": 10, "the rest": 34}, "states_at_the_fermi_level_per_eV_per_atom_of_its_element": {"Ca 3d": 0.26, "Sc 3d": 0.75, "Pt 5d": 0.12}}, "ground_state": {"method": "r²SCAN", "program": "our DFT code", "energy_above_hull_meV_per_atom": 0, "magnetic_order": "none"}, "notes_on_the_results": {"notes": ["Within 1.5 eV of the Fermi level the density of states, per eV and atom and averaged over about 0.1 eV, is highest (1.08) at +1.10 eV. Within 1.5 eV of the Fermi level it is lowest (0.13) at the lower end of that range."]}, "run_times": {"this_property": ["Our DFT code, r²SCAN single point with density of states, 2 runs (18 atoms, 5×5×5 k-mesh, 900-point k-mesh for the density of states): 58 to 68 s each on 16 vCPUs (AMD EPYC).", "Of these, the runs added for the analysis of the shells (methods run: r²SCAN) used 15 vCPU-minutes.", "Of these, the runs added for the analysis of the Fermi level (methods run: r²SCAN) used 18 vCPU-minutes.", "A calculation may also rest on runs that weren't added for it."]}}